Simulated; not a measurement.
{"molecule": "GaFI", "what": "The cross section and rate for the ionisation of fluoroiodogallium by electrons, with its polarisability, in the gas", "formula": "FGaI", "about": "Each species is calculated as one molecule in vacuum, in its lowest form found. Molecules are chosen to fill series, and some have never been made.", "series": ["The ions of MFI, in the gas", "The ions of GaIX, in the gas", "The ions of GaFX, in the gas", "The ions of GaFₙI, in the gas", "The ions of GaF₂₋ₙIₙ, in the gas", "The ions of GaFIₙ, in the gas"], "method": {"structure": "The lowest form found of the neutral, a doublet, from starts that the learned potential OrbMol-v2 proposed. It was relaxed in ωB97X-D3(BJ), in PySCF.", "cross_section": "The binary-encounter-Bethe (BEB) model of Kim and Rudd (Phys. Rev. A 50, 3954), a formula with no fitted constant, on the binding and kinetic energies of Hartree–Fock orbitals from PySCF 2.15.1. Those are in def2-TZVP. The level with the largest share (94%) of the orbital that ωB97X-D3(BJ)'s ion lacks is moved to ωB97M-V's vertical ionisation energy, as is any that lies above that, and the others keep Hartree–Fock's energies, which are often too deep. The rates depend strongly on those levels, so they're rougher than the peak. It's the total over all the ions that a collision gives, but leaves out excitation followed by autoionisation. Orbitals of like energies are listed together. Atoms beyond Ne have that basis uncontracted, and SBKJC core potentials, after Huo and Kim (Chem. Phys. Lett. 319, 576). Ionisation from those cores is left out.", "on_G₀W₀'s_levels": "The same sum, on ωB97X-D3(BJ)'s orbitals in that basis, with their binding energies from PySCF's G₀W₀ (density-fitted, by analytic continuation), and with no level moved. Each estimates a band of the photoelectron spectrum, without spin–orbit coupling, though beyond about 20 eV a real band often breaks up into satellites. Levels that DFT puts deeper than 40 eV only keep DFT's energies, and are marked so. A level's make-up is Löwdin's, in the free atoms' orbitals. Each spin has levels of its own, which only roughly stand for the ion's multiplets.", "dipole_and_polarisability": "ωB97M-V without its VV10 term, in PySCF, with all electrons in x2c-TZVPPall and diffuse functions. The polarisability is the electronic part alone, from the dipole in small static fields."}, "checks_against_measurements": ["On 13 measured peak cross sections of main-group molecules (etchants, CO2 and halides of Si, Ga, Ge and Sn), BEB on Hartree–Fock's levels is off by a mean of 1.54 Å² (20.6%), and it misses the limits that were set beforehand (20% in values, 50% in their differences, and 85% of those with the right sign). Its mean signed error is -9.8%, and its largest is 3.71 Å². Its differences between related molecules are 38% off, and 10 of the 11 that are clearly not zero have the right sign. On those 13, BEB on G₀W₀'s levels is off by 22.7%, and misses the limits too. On 7 more (alcohols, oxides of nitrogen and C2H2), which are too few to judge, the two are off by 12.5% and 20.6%, or 16.1% and 19.5% with a rough value for SiMe4.", "The rates, and the cross sections away from the peak, aren't checked.", "On 240 measured photoelectron bands up to 20 eV, of 50 small closed-shell molecules with no metal (matched in order), G₀W₀ is off by a mean of 0.24 eV (1.6%) and at most 1.0 eV, which passes the limit of 3% that was set beforehand. On 58 measured first bands of closed shells, many with heavy atoms, G₀W₀ is off by a mean of 0.15 eV (1.3%) and at most 0.5 eV, which passes the limit of 3% that was set beforehand. Radicals' aren't checked.", "On 16 measured polarisabilities (of hydrides, halides, three metallocenes and OsO4), ωB97M-V is off by a mean of 0.31 Å³ (3.6%), which passes the limit of 6% that was set beforehand, as do its trends. It had no case like this one, so this counts as unchecked."], "vertical_ionisation_energy_eV": {"ωB97M-V": 9.05, "PBE0-D3(BJ)": 9.06, "r²SCAN-D4": 9.13, "B2GP-PLYP-D3(BJ)": 8.97, "CCSD(T)": 8.94}, "Hartree–Fock_orbitals_[binding_eV,kinetic_eV,electrons]": [[9.5, 24.1, 1, "moved to the ionisation energy"], [10.7, 13.5, 3], [10.8, 14.3, 1], [12.5, 24.2, 1], [13.9, 27.5, 1], [16.5, 82.2, 4], [17.5, 74.4, 1], [18.3, 73.2, 1], [24.2, 12.7, 1], [24.8, 12.9, 1], [33.5, 351.0, 10], [41.5, 108.0, 2], [124.8, 166.7, 6], [180.7, 88.6, 2], [714.2, 1013.4, 2]], "BEB_cross_section_Å²": {"10 eV": 0.095, "12 eV": 0.747, "15 eV": 2.12, "20 eV": 4.13, "30 eV": 6.6, "50 eV": 8.35, "70 eV": 8.61, "100 eV": 8.25, "200 eV": 6.58, "500 eV": 4.03, "1000 eV": 2.52}, "its_peak": {"eV": 68, "Å²": 8.61}, "BEB_rate_coefficient_for_Maxwellian_electrons_m³_per_s": {"kT = 2 eV": {"value": 3.6e-16, "with_the_methods'_highest_and_lowest_ionisation_energies": [3.6e-16, 3.7e-16]}, "kT = 3 eV": {"value": 2.7e-15, "with_the_methods'_highest_and_lowest_ionisation_energies": [2.6e-15, 2.7e-15]}, "kT = 5 eV": {"value": 1.5e-14, "with_the_methods'_highest_and_lowest_ionisation_energies": [1.5e-14, 1.5e-14]}, "kT = 10 eV": {"value": 7e-14, "with_the_methods'_highest_and_lowest_ionisation_energies": [6.9e-14, 7e-14]}}, "on_G₀W₀'s_levels": {"G₀W₀_levels_[binding_eV,kinetic_eV,electrons,make-up]": [[9.1, 29.6, 1, "35% Ga 4s, 34% I 5p"], [10.4, 14.9, 3, "93% I 5p"], [10.5, 14.5, 1, "94% I 5p"], [12.2, 36.3, 1, "51% I 5p, 22% F 2p"], [13.0, 43.9, 1, "42% I 5p, 31% F 2p"], [14.2, 81.8, 4, "92% F 2p"], [15.7, 66.1, 1, "65% F 2p, 21% Ga 4s"], [16.2, 62.8, 1, "60% F 2p, 26% Ga 4s"], [21.4, 18.5, 2, "84% I 5s"], [27.6, 351.4, 10, "99% Ga 3d"], [35.2, 108.1, 2, "88% F 2s"], [106.6, 165.6, 6, "100% Ga 3p", "DFT's"], [157.4, 87.9, 2, "100% Ga 3s", "DFT's"], [672.7, 1012.9, 2, "100% F 1s", "DFT's"]], "BEB_cross_section_Å²": {"10 eV": 0.0791, "12 eV": 0.826, "15 eV": 2.26, "20 eV": 4.44, "30 eV": 7.11, "50 eV": 9.06, "70 eV": 9.37, "100 eV": 9.03, "200 eV": 7.27, "500 eV": 4.49, "1000 eV": 2.82}, "its_peak": {"eV": 69, "Å²": 9.37}, "BEB_rate_coefficient_for_Maxwellian_electrons_m³_per_s": {"kT = 2 eV": 3.9e-16, "kT = 3 eV": 2.9e-15, "kT = 5 eV": 1.7e-14, "kT = 10 eV": 7.5e-14}, "agreement": "Its first level, at 9.09 eV, is 1% below ωB97M-V's vertical ionisation energy without its spin–orbit shift. Its peak is 9% above that on Hartree–Fock's levels, and its rate at kT = 3 eV is 8% above theirs."}, "in_ωB97M-V": {"dipole_moment_D": 2.02, "mean_polarisability_Å³": 10.1}, "atoms_in_ωB97X-D3(BJ)_Å": "Ga 0.000 0.000 0.000; F 1.320 -1.168 -0.094; I -0.508 1.029 2.216", "run_times": ["ωB97X-D3(BJ) relaxations of a neutral species, with its vibrations, and its single points in four functionals and with spin–orbit coupling, and its ions at that structure, its Hartree–Fock orbitals and its dipole in small fields, in PySCF (3 atoms): 232 s on 4 vCPUs (AMD EPYC).", "ωB97X-D3(BJ) single points of a neutral and its cation, with the neutral's Hartree–Fock orbitals and G0W0 levels, in PySCF (3 atoms): 70 s on 4 vCPUs (AMD EPYC)."]}